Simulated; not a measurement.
{"property": "hyperfine couplings of a paramagnetic defect, as ESR and ENDOR would see them", "host": "hafnon, HfSiO₄", "formula": "HfSiO4", "defect": "an interstitial H", "symbol": "H_i", "charge": 0, "spin_S": "1/2", "method": "Every coupling is calculated by DFT, and not measured, in the plane-wave PAW program VASP 6.6.1 (a patched build), with the tensors as in Szász, Hornos, Marsman and Gali (Phys. Rev. B 88, 075202). Each is under its method's name: the screened hybrid HSE06; DD-PBE0, an unscreened hybrid with a share of 1/ε∞ = 0.269 of exact exchange (with ε∞ from r²SCAN in our DFT code); the meta-GGA r²SCAN; or the GGA PBEsol. With less exact exchange a trapped carrier tends to spread further. The cell has 180 sites, on r²SCAN's lattice from our DFT code, with the Γ point alone, a cutoff of 400 eV and the PAW files H, Hf_sv, O and Si_GW. The starting structure and the spin came from an earlier search over sites, shapes and spins, in r²SCAN and HSE06 in our DFT code. HSE06 relaxed it at that spin, aiming at forces under 0.05 eV/Å. Each method was then made self-consistent at that one structure and spin, from HSE06's orbitals. The contact term includes VASP's perturbative term for the core's polarisation at O, which VASP finds with a GGA's potential in every method. It leaves out the frozen core's polarisation at Hf and Si. No quadrupole coupling is given for Hf, as the field gradient there depends too much on the PAW file or on spin–orbit coupling. The calculation is scalar-relativistic, with no spin–orbit coupling, and so has no g shift and no orbital term. It has no vibrations either. Nuclear spins, moments and abundances are from EasySpin's table, after Stone (IAEA INDC(NDS)-0658 and 0650).", "lab_check": "For nuclei other than transition-metal guests' own, the method passed its check against 73 measured couplings of 45 centres: HSE06's median error in a coupling's size was 7%, with 65 within 30%. DD-PBE0's was 7%, r²SCAN's 10% and PBEsol's 19%. HSE06's median error in 16 measured quadrupole couplings' sizes was 8%, and 58 of 71 centres had the point group of their source's model. Signs weren't checked, and many of the measured values were read from abstracts or from others' tables. Another 8 measured centres have no finished calculation.", "known_error": "In tests in HSE06 on a few centres, the largest coupling of the atom with the most spin changed by up to 7% in a cell twice as large (5 centres, in SiC, AlN, Si₃N₄ and HfO₂), by up to 3% with a higher cutoff and finer grids (9 centres), and by under 1% when relaxed further (10). In the first two of those tests, weaker couplings changed by up to 11% and 6%. All of those were at the Γ point. For five more centres in smaller cells of InGaZnO₄, In₂O₃ and ZnO, three of them at a mean-value point, the higher cutoff and finer grids changed none by over 4%. In narrower gaps the spin reaches further, and the errors are larger: for Se⁺ in Si, in PBEsol, 512 sites on a mesh changed the nearest Si's coupling by about 20%, and a weaker one by over a factor of two. Each PAW file was tested on a few small radicals or free ions, against all-electron X2C in PySCF in the same functional, with the coupling's operator by our own code. Each isotope below has VASP's error in a for the worst test with s-like spin, and for the worst with pure p or d spin, whose a comes from polarisation alone, where there was such a test. Those errors are percentages of the all-electron HSE06 value, and a positive one lies on the side away from zero. With p or d spin, much of r²SCAN's and PBEsol's difference from HSE06 in a is this error in the core's treatment, so b and the atoms' spins compare the functionals more fairly. The field gradients weren't tested in that way. Quadrupole couplings of B, Zn, Ga, Ge and In may be somewhat off. Searching 61 defects again, with three times the random moves, found a lower state at 7 of their 183 stable charges (4%).", "definitions": "Couplings are for H = S·A·I, with the state's whole spin S, and include the sign of the isotope's magnetic moment. The isotropic part a is the contact term. The axial part b is half of the dipolar principal value of largest size, so an axial tensor has a + 2b along its axis and a − b across it. At g = 2, 28.0 MHz splits a line by 1 mT. Vzz is the electric field gradient's principal value of largest size, and η is |Vxx − Vyy|/|Vzz|. In the methods other than HSE06, b and Vzz are from the principal values whose axes lie nearest to HSE06's. An atom's spin is the net spin, in electrons, of all the space that is nearer to it than to any other atom, so a vacancy's is shared among its neighbours. The parts by angular momentum are those within its PAW sphere, which misses much of a diffuse orbital and can take in some of a neighbour's. Places are in Å from the defect's middle. They and the axes are in the Cartesian frame of the primitive cell below. A small v is a vacancy.", "notes": ["In the search this charge was never the lowest, at any Fermi level in the gap, so it would be seen only out of equilibrium, as after light or irradiation."], "structure_in_HSE06": {"in_words": "One H lies between the sites, with 2 Si at 1.91 Å and 4 O at 1.92 to 2.04 Å.", "atoms_as_element_x_y_z_spin": ["H 0.00 0.00 0.00 0.59", "Si 0.63 -1.64 -0.75 0.00", "Si 0.63 1.64 0.75 0.00", "O -0.60 1.79 -0.33 0.11", "O -0.60 -1.79 0.34 0.11", "O 0.64 -0.45 -1.88 0.06", "O 0.64 0.45 1.89 0.06", "O 1.84 -1.64 0.34 0.01", "O 1.84 1.64 -0.34 0.01", "Hf 0.63 1.66 -2.26 0.00", "Hf 0.63 -1.66 2.26 0.00", "O -2.63 -0.43 -1.15 0.00", "O -2.63 0.43 1.15 0.00"]}, "spin_on_all_atoms_by_element": {"HSE06": {"H": 0.59, "Hf": 0.01, "O": 0.39, "Si": 0.0}, "DD-PBE0": {"H": 0.6, "Hf": 0.01, "O": 0.39, "Si": 0.0}, "r²SCAN": {"H": 0.58, "Hf": 0.02, "O": 0.4, "Si": 0.0}, "PBEsol": {"H": 0.54, "Hf": 0.03, "O": 0.42, "Si": 0.01}}, "isotopes": {"¹H": {"I": "1/2", "γ/2π_MHz/T": 42.577, "natural_abundance_percent": 99.9885, "tests_on_radicals": {"with s-like spin": {"all_electron_a_in_HSE06_MHz": 1440, "VASP's_error_percent": {"HSE06": 0, "r²SCAN": 1, "PBEsol": 0}}}}, "¹⁷O": {"I": "5/2", "γ/2π_MHz/T": -5.774, "Q_barn": -0.0256, "natural_abundance_percent": 0.038, "tests_on_radicals": {"with s-like spin": {"all_electron_a_in_HSE06_MHz": -275, "VASP's_error_percent": {"HSE06": 3, "r²SCAN": 15, "PBEsol": 6}}, "with pure p spin": {"all_electron_a_in_HSE06_MHz": -58.8, "VASP's_error_percent": {"HSE06": 5, "r²SCAN": 69, "PBEsol": 19}}, "VASP's_error_in_b_in_HSE06_percent": 2}}, "²⁹Si": {"I": "1/2", "γ/2π_MHz/T": -8.465, "natural_abundance_percent": 4.6832, "tests_on_radicals": {"with s-like spin": {"all_electron_a_in_HSE06_MHz": -416, "VASP's_error_percent": {"HSE06": 1, "r²SCAN": -5, "PBEsol": 2}}, "with pure p spin": {"all_electron_a_in_HSE06_MHz": -145, "VASP's_error_percent": {"HSE06": 3, "r²SCAN": -15, "PBEsol": 8}}, "VASP's_error_in_b_in_HSE06_percent": -1}}, "¹⁷⁷Hf": {"I": "7/2", "γ/2π_MHz/T": 1.728, "Q_barn": 3.37, "natural_abundance_percent": 18.6, "tests_on_radicals": {"with pure d spin": "none", "with s-like spin": {"all_electron_a_in_HSE06_MHz": 511, "VASP's_error_percent": {"HSE06": 10, "r²SCAN": 10, "PBEsol": 12}}, "VASP's_error_in_b_in_HSE06_percent": -7}}}, "about_the_shells": "No symmetry was imposed on the runs. The approximate point group has those of the crystal's operations that keep the nearby atoms within 0.07 Å (0.2 Å in a flexible network, if its bonds match), and the main spins and their couplings within 15%, in HSE06 or on a mesh if one was run. Spins and tensors are averaged over it, since the supercell and its k-point often have less symmetry than the defect. Where they split like nuclei by more than that, the group found is too low. A shell is the nuclei of one element that lie about as far from the defect's middle and whose principal values match within about 5% of the largest, by symmetry or by chance. Its values are their mean, and its place, neighbours and axis are those of one of them. Only the defect's own atoms, those with the most spin and the most strongly coupled are given, and none that lies nearly as close to the defect's image in the next cell. The values are for one frozen structure, whose spin can be gathered on fewer atoms than ESR finds. A real centre that hops or tunnels between like distortions shows their average, and one on another of the host's sites may differ.", "approximate_point_group": "C2", "shells": [{"nucleus": "¹H", "count": 1, "role": "the defect's own and the one with the most spin in HSE06", "place_Å": "0.00 0.00 0.00", "neighbours": "2 Si at 1.91 Å and 4 O at 1.92 to 2.04 Å", "spin_on_each_atom": {"HSE06": 0.594, "DD-PBE0": 0.597, "r²SCAN": 0.58, "PBEsol": 0.538}, "spin_in_its_sphere_in_HSE06": {"s": 0.322, "p": 0.002}, "isotropic_a_MHz": {"HSE06": 1236, "DD-PBE0": 1245, "r²SCAN": 1247, "PBEsol": 1083}, "axial_b_MHz": {"HSE06": -6.01, "DD-PBE0": -6.02, "r²SCAN": -6.14, "PBEsol": -5.73}, "principal_values_in_HSE06_MHz": [1243, 1242, 1224], "axis_of_b_in_HSE06": "0.00 -0.55 0.84"}, {"nucleus": "¹⁷O", "count": 2, "place_Å": "-0.60 1.79 -0.33", "from_the_nearest_atom_with_the_most_spin_Å": 1.92, "neighbours": "1 Si at 1.64 Å and 2 Hf at 2.12 to 2.29 Å", "spin_on_each_atom": {"HSE06": 0.111, "DD-PBE0": 0.111, "r²SCAN": 0.115, "PBEsol": 0.115}, "spin_in_its_sphere_in_HSE06": {"s": 0.007, "p": 0.094}, "isotropic_a_MHz": {"HSE06": -52.9, "DD-PBE0": -53.6, "r²SCAN": -57.7, "PBEsol": -46.8}, "core's_part_of_a_in_HSE06_MHz": 16.0, "axial_b_MHz": {"HSE06": -19.9, "DD-PBE0": -19.9, "r²SCAN": -20.5, "PBEsol": -19.4}, "principal_values_in_HSE06_MHz": [-92.7, -33.4, -32.7], "axis_of_b_in_HSE06": "-0.24 0.96 -0.14", "quadrupole_coupling_eQVzz/h_MHz": {"HSE06": -2.68, "DD-PBE0": -2.7, "r²SCAN": -2.5, "PBEsol": -2.33}, "η_in_HSE06": 0.54}, {"nucleus": "¹⁷O", "count": 2, "place_Å": "0.64 -0.45 -1.88", "from_the_nearest_atom_with_the_most_spin_Å": 2.04, "neighbours": "1 Si at 1.64 Å and 2 Hf at 2.14 to 2.21 Å", "spin_on_each_atom": {"HSE06": 0.061, "DD-PBE0": 0.061, "r²SCAN": 0.061, "PBEsol": 0.064}, "spin_in_its_sphere_in_HSE06": {"s": 0.005, "p": 0.049}, "isotropic_a_MHz": {"HSE06": -41.7, "DD-PBE0": -42.1, "r²SCAN": -44.2, "PBEsol": -39.6}, "core's_part_of_a_in_HSE06_MHz": 8.13, "axial_b_MHz": {"HSE06": -10.8, "DD-PBE0": -10.9, "r²SCAN": -11.1, "PBEsol": -10.6}, "principal_values_in_HSE06_MHz": [-63.4, -31.0, -30.8], "axis_of_b_in_HSE06": "-0.30 0.22 0.93", "quadrupole_coupling_eQVzz/h_MHz": {"HSE06": -2.84, "DD-PBE0": -2.85, "r²SCAN": -2.66, "PBEsol": -2.52}, "η_in_HSE06": 0.93}, {"nucleus": "²⁹Si", "count": 2, "place_Å": "0.63 1.64 0.75", "from_the_nearest_atom_with_the_most_spin_Å": 1.91, "neighbours": "4 O at 1.63 to 1.64 Å", "spin_on_each_atom": {"HSE06": 0.001, "DD-PBE0": 0.001, "r²SCAN": 0.0, "PBEsol": 0.006}, "spin_in_its_sphere_in_HSE06": {"s": -0.003, "p": -0.003, "d": 0.004}, "isotropic_a_MHz": {"HSE06": 26.4, "DD-PBE0": 26.9, "r²SCAN": 25.5, "PBEsol": 16.8}, "axial_b_MHz": {"HSE06": -1.57, "DD-PBE0": -1.56, "r²SCAN": -1.47, "PBEsol": -1.94}, "principal_values_in_HSE06_MHz": [28.2, 27.7, 23.2], "axis_of_b_in_HSE06": "0.01 0.77 0.64"}, {"nucleus": "¹⁷⁷Hf", "count": 2, "place_Å": "0.63 -1.65 -3.74", "from_the_nearest_atom_with_the_most_spin_Å": 4.14, "neighbours": "8 O at 2.11 to 2.26 Å", "spin_on_each_atom": {"HSE06": 0.007, "DD-PBE0": 0.007, "r²SCAN": 0.008, "PBEsol": 0.009}, "spin_in_its_sphere_in_HSE06": {"p": 0.001, "d": 0.006}, "isotropic_a_MHz": {"HSE06": 12.6, "DD-PBE0": 12.5, "r²SCAN": 13.0, "PBEsol": 15.1}, "axial_b_MHz": {"HSE06": 1.03, "DD-PBE0": 1.03, "r²SCAN": 1.0, "PBEsol": 1.21}, "principal_values_in_HSE06_MHz": [14.7, 11.6, 11.6], "axis_of_b_in_HSE06": "0.05 0.53 0.85"}, {"nucleus": "¹⁷O", "count": 2, "place_Å": "1.84 1.64 -0.34", "from_the_nearest_atom_with_the_most_spin_Å": 2.49, "neighbours": "1 Si at 1.63 Å and 2 Hf at 2.12 to 2.26 Å", "spin_on_each_atom": {"HSE06": 0.014, "DD-PBE0": 0.014, "r²SCAN": 0.014, "PBEsol": 0.016}, "spin_in_its_sphere_in_HSE06": {"s": 0.001, "p": 0.011}, "isotropic_a_MHz": {"HSE06": -5.85, "DD-PBE0": -5.85, "r²SCAN": -6.38, "PBEsol": -6.41}, "core's_part_of_a_in_HSE06_MHz": 1.87, "axial_b_MHz": {"HSE06": -2.74, "DD-PBE0": -2.74, "r²SCAN": -2.85, "PBEsol": -2.83}, "principal_values_in_HSE06_MHz": [-11.3, -3.17, -3.06], "axis_of_b_in_HSE06": "0.55 0.83 -0.12", "quadrupole_coupling_eQVzz/h_MHz": {"HSE06": -2.91, "DD-PBE0": -2.91, "r²SCAN": -2.72, "PBEsol": -2.61}, "η_in_HSE06": 0.93}, {"nucleus": "¹⁷⁷Hf", "count": 2, "place_Å": "0.63 1.66 -2.26", "from_the_nearest_atom_with_the_most_spin_Å": 2.87, "neighbours": "8 O at 2.11 to 2.29 Å", "spin_on_each_atom": {"HSE06": -0.002, "DD-PBE0": -0.002, "r²SCAN": -0.002, "PBEsol": -0.001}, "spin_in_its_sphere_in_HSE06": {"d": -0.002}, "isotropic_a_MHz": {"HSE06": -3.23, "DD-PBE0": -3.25, "r²SCAN": -3.49, "PBEsol": -2.54}, "axial_b_MHz": {"HSE06": -0.07, "DD-PBE0": -0.07, "r²SCAN": -0.1, "PBEsol": -0.06}, "principal_values_in_HSE06_MHz": [-3.37, -3.18, -3.14], "axis_of_b_in_HSE06": "-0.59 -0.21 0.78"}, {"nucleus": "¹⁷⁷Hf", "count": 2, "place_Å": "-2.67 1.66 -0.75", "from_the_nearest_atom_with_the_most_spin_Å": 3.23, "neighbours": "8 O at 2.11 to 2.26 Å", "spin_on_each_atom": {"HSE06": 0.002, "DD-PBE0": 0.002, "r²SCAN": 0.003, "PBEsol": 0.004}, "spin_in_its_sphere_in_HSE06": {"d": 0.002}, "isotropic_a_MHz": {"HSE06": -2.77, "DD-PBE0": -2.79, "r²SCAN": -3.4, "PBEsol": -2.64}, "axial_b_MHz": {"HSE06": 0.2, "DD-PBE0": 0.2, "r²SCAN": 0.21, "PBEsol": 0.26}, "principal_values_in_HSE06_MHz": [-2.99, -2.94, -2.37], "axis_of_b_in_HSE06": "0.39 0.92 0.04"}], "agreement_between_methods": {"about": "Each is against HSE06. The overlap is 1 − Σ|s − s′|/Σ(|s| + |s′|) over all atoms, and is 1 where their spins are the same. The counts and the mean are over the shells above that have a principal value of 5 MHz or more in HSE06, and the mean is of the changes' sizes, in the principal value whose axis lies nearest to that of HSE06's largest. DD-PBE0 has nearly HSE06's share of exact exchange in this host, so their agreement is little test.", "DD-PBE0": {"overlap_of_the_atoms'_spins": 1.0, "shells_with_the_same_sign_of_a": "6 of 6", "same_strongest_shell": true, "mean_change_in_the_largest_principal_value_percent": 1}, "r²SCAN": {"overlap_of_the_atoms'_spins": 0.98, "shells_with_the_same_sign_of_a": "6 of 6", "same_strongest_shell": true, "mean_change_in_the_largest_principal_value_percent": 4}, "PBEsol": {"overlap_of_the_atoms'_spins": 0.95, "shells_with_the_same_sign_of_a": "6 of 6", "same_strongest_shell": true, "mean_change_in_the_largest_principal_value_percent": 14}}, "host_crystal": {"space_group": "I4_1/amd", "primitive_cell_Å": ["3.2906 3.2906 2.9854", "-3.2906 -3.2906 2.9854", "3.2906 -3.2906 -2.9854"], "supercell_matrix": [[3, 1, 1], [-1, 0, 2], [-2, -3, -2]], "nearest_image_Å": 13.7}, "run_times": ["a rough start in PBEsol or PBEsol+U, an HSE06 relaxation, and the couplings in HSE06 and then in the three other methods, in VASP (181 atoms): 8,602 s on 16 vCPUs (AMD EPYC)."]}